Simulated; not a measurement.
{"formula": "ZnAl2Br8", "space_group": "C2/m", "property": "spin–orbit splittings at the band edges", "method": {"name": "r²SCAN with spin–orbit coupling", "program": "dft", "known_error": "In our tests on 11 semiconductors with no atom heavier than tellurium, r²SCAN's split-off energies were typically 5% under the measured ones (in Carrier and Wei, arXiv:cond-mat/0403409), while its gaps are usually too narrow, and its spin splittings have had only one test against measurement (Sakano et al., arXiv:1205.3005)."}, "notes": ["The bands, and so the gap, were made self-consistent with spin–orbit coupling, with no atom moved.", "The crystal has an inversion, which with time reversal keeps every level twofold, so no band's spins are split.", "Coordinates of k are in the reciprocal axes of the conventional cell.", "The remaining notes are on the crystal's structure and ground state.", "The gap of a halide in r²SCAN+rVV10 is typically 25 to 35% too narrow, by our tests."], "caution": "The crystal's structure or ground state is in some doubt; see the notes after the results.", "structure": {"cell": {"a": 13.243, "b": 8.01, "c": 6.235, "beta": 91.68}, "sites": [["Zn", "2a", 0, 0, 0], ["Al", "4i", 0.1758, 0, 0.6233], ["Br", "4i", 0.1716, 0, 0.2517], ["Br", "4i", 0.34, 0, 0.732], ["Br", "8j", 0.0839, 0.2232, 0.764]], "relaxed_in": "r²SCAN+rVV10", "starting_structure": "a calculated one from the Alexandria database"}, "values": {"r²SCAN_gap_without_the_coupling_eV": 3.89, "r²SCAN_gap_with_the_coupling_eV": 3.84, "valence_top_at": "near k = (0.31, 0, 0.06)", "conduction_bottom_at": "Γ", "valence_spin_splitting_meV": 0, "valence_spin_splitting_coefficient_α_eV_Å": 0, "conduction_spin_splitting_meV": 0, "conduction_spin_splitting_coefficient_α_eV_Å": 0}, "ground_state": {"method": "r²SCAN+rVV10", "program": "dft", "energy_above_hull_meV_per_atom": 21, "magnetic_order": "none"}, "notes_on_the_results": {"notes": ["Without the coupling, neither edge is a threefold level that lies clear of the other bands, so no split-off energy is given.", "The remaining notes are on the crystal's structure and ground state.", "The crystal's relaxation moved far from the starting structure."]}, "run_times": {"this_property": ["r²SCAN single point, 2 runs (11 atoms): 7 s (30 k-points) and 13 s (120 k-points) on 4 vCPUs.", "r²SCAN single point with band energies (11 atoms, 30 k-points, bands at 68 k-points): 28 s on 16 vCPUs (Intel Xeon).", "r²SCAN single point with band energies (11 atoms, 30 k-points, bands at 6 k-points): 5 s on 4 vCPUs (AMD EPYC).", "r²SCAN+SOC single point with band energies (11 atoms, 30 k-points, with a search for the band edges over many further k-points): 20 s on 16 vCPUs (Intel Xeon).", "Together these used 14 vCPU-minutes."]}}